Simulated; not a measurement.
{"formula": "CuAlTeS", "space_group": "I2_12_12_1", "property": "refractive index and optical absorption", "method": {"name": "r²SCAN by independent particles, moved to HSE06's gap, without excitons, local fields, phonons or spin–orbit coupling", "program": "dft", "known_error": "In our tests on 54 crystals with direct gaps over 1.2 eV, it missed the refractive index measured below the gap by 3% on average, while Abbe numbers were about a quarter too high, and absorption near the edge was often only half the measured."}, "notes": ["If p, d or f levels of Te form a band edge, spin–orbit coupling mixes them, which can brighten a weak or forbidden transition, though not one that parity forbids, and can shrink the spread between polarisations.", "The onsets share the error of HSE06's gap. In our tests on 80 compounds of Cu or Ag, HSE06 missed the measured gap by 0.35 eV on average, and was usually too narrow.", "The remaining notes are on the crystal's structure and ground state.", "r²SCAN puts Cu's and Ag's filled d levels too high, so such a compound's gap is typically 0.6 to 1.1 eV too narrow, and can close."], "caution": "Some of these results are doubtful; see the notes after them.", "structure": {"cell": {"a": 5.676, "b": 5.689, "c": 11.198}, "sites": [["Cu", "4c", 0, 0.25, 0.1009], ["Al", "4c", 0, 0.25, 0.6105], ["Te", "4a", 0.2376, 0, 0.25], ["S", "4b", 0.25, 0.5139, 0]], "relaxed_in": "r²SCAN", "starting_structure": "a calculated one from the Open Quantum Materials Database"}, "values": {"refractive_index_at_long_wavelengths": 2.64, "electronic_permittivity": 6.97, "refractive_index_at_589_nm": 2.88, "refractive_index_at_589_nm_by_polarisation": {"along a": 2.85, "along b": 2.85, "along c": 2.95}, "birefringence_at_long_wavelengths": 0.038, "birefringence_at_589_nm": 0.099, "abbe_number": null, "onset_of_direct_absorption_at_1_per_μm_eV": 1.98, "onset_above_band_gap_eV": 0.2, "onset_of_direct_absorption_at_10_per_μm_eV": 3.28, "direct_absorption_at_589_nm_per_μm": 1.5, "efficiency_of_an_ideal_solar_cell_0.5_μm_thick_by_direct_absorption_percent": 19.6}, "ground_state": {"method": "r²SCAN", "program": "dft", "energy_above_hull_meV_per_atom": 71, "magnetic_order": "none"}, "notes_on_the_results": {"notes": ["Every transition is moved up by 0.60 eV, which makes the least direct gap 1.77 eV, as in HSE06. That is also its band gap.", "The transition across r²SCAN's least direct gap, at Γ, is weak: its Kane energy 2|p|²/m is 0.47 eV, as a mean over polarisations (1.4 along a, 0.00 along b and 0.00 along c). The first transition at that point whose mean Kane energy is 1 eV or more lies 0.16 eV higher.", "Some polarisation reaches 1 per μm at 1.95 eV, and at 2.09 eV all of them do, a spread of 0.14 eV. By axis, it is first reached at 1.98 eV along a, 2.06 eV along b and 1.95 eV along c.", "Up to 9 eV, the mean ε₂, smoothed, has peaks of 9.2 at 4.4 eV and 11 at 7.0 eV.", "Light of 589 nm lies above the direct gap, so the index there is the real part of a complex one, which we haven't tested and which can change fast with the wavelength. The mean index rises by 0.1577 from 656 to 486 nm, for an Abbe number of 11.9, which doesn't count, since the crystal absorbs at or near those wavelengths.", "Sunlight (AM1.5G) offers 20.3 mA/cm² above the band gap of 1.77 eV, of which a film 500 nm thick on a mirror, with no reflection at its front, absorbs 14.5. With only the radiative loss of a perfect absorber with that gap, a film's efficiency would be 19.6%.", "Spin–orbit coupling, which is left out, narrows the least direct gap by 0.12 eV, and may move the onsets by as much."]}, "run_times": {"this_property": ["HSE06 single point with band energies (8 atoms, 75 k-points, bands at 5 k-points): 26 s on 16 vCPUs (AMD EPYC).", "r²SCAN single point with independent-particle optics, 2 runs (8 atoms, 96 k-points): 16 s (1 k-point for the optics, 13 empty bands) and 2.5 min (35 empty bands) on 4 vCPUs (AMD EPYC).", "Together these used 18 vCPU-minutes."]}}